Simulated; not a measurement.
{"formula": "Cu3Zn3Ga", "space_group": "Cmmm", "property": "orbital make-up of the electronic states", "method": {"name": "r²SCAN, with Löwdin's projections of the states", "program": "our DFT code", "known_error": "In our tests on 61 crystals, our DFT code and VASP agreed within 0.05 eV on a centre and 1 point on a share nine times in ten, but another choice of orbitals often changes a share by 10 to 60% of itself, and typically moves a centre by 0.1 eV, or by 0.3 for an early metal's d and 0.7 for a metal's p."}, "notes": ["Our DFT code projects the states on free atoms' orbitals, made orthogonal by Löwdin's method, and our own script averages over energy, so counts and shares are approximate.", "A shell's centre is the mean energy of the middle 80% of its filled states, over all its element's atoms, and its marks are the means around their 10% and 90% points. Its count includes its share of the bonds, so a formally empty shell has one too.", "In our tests against measurement (in arXiv:1505.05245 and arXiv:2007.11150), r²SCAN put the d states of Zn and Cd 1.6 to 3.2 eV too high.", "Energies are from the Fermi level, and states are counted down to −12 eV, or −17 for Zn 3d, Ga 4s and Ga 4p. A shell may have gaps between its marks, so its centre is a mean and needn't be a level. Weight in a distant band can pull a mark far out, and the centre too.", "Densities of states are of both spins, and are converged to about 5%, except beside narrow peaks and in dips. Those at the Fermi level are averaged over about 0.1 eV, so beside a steep edge they take in its tail."], "caution": "Some of these results are doubtful; see the notes after them.", "values": {"filled_shells": {"Cu 3d": {"electrons_per_atom": 9.8, "centre_eV": -3.57, "lower_mark_eV": -4.8, "upper_mark_eV": -2.6}, "Zn 3d": {"electrons_per_atom": 10.0, "centre_eV": -7.69, "lower_mark_eV": -8.1, "upper_mark_eV": -7.1}, "Ga 4s": {"electrons_per_atom": 1.5, "centre_eV": -7.01, "lower_mark_eV": -10.0, "upper_mark_eV": -1.9}, "Ga 4p": {"electrons_per_atom": 3.2, "centre_eV": -3.74, "lower_mark_eV": -7.9, "upper_mark_eV": -0.7}}, "states_at_the_fermi_level_per_eV_per_atom": 0.24, "mean_states_per_eV_per_atom_in_ranges_from_the_fermi_level": {"−1.5 to 0 eV": 0.32, "−0.3 to 0 eV": 0.27, "0 to 0.3 eV": 0.25, "0 to 1.5 eV": 0.22}, "shares_at_the_fermi_level_percent": {"Ga 4p": 24, "Cu 3d": 13, "Ga 4s": 4, "Zn 3d": 1, "the rest": 58}, "states_at_the_fermi_level_per_eV_per_atom_of_its_element": {"Cu 3d": 0.075, "Zn 3d": 0.007, "Ga 4s": 0.06, "Ga 4p": 0.4}}, "structure": {"cell": {"a": 8.294, "b": 8.322, "c": 5.494}, "sites": [["Cu", "4k", 0, 0, 0.256], ["Cu", "8m", 0.25, 0.25, 0.2496], ["Zn", "4g", 0.2651, 0, 0], ["Zn", "4h", 0.2726, 0, 0.5], ["Zn", "4i", 0, 0.2655, 0], ["Ga", "4j", 0, 0.269, 0.5]], "relaxed_in": "r²SCAN", "starting_structure": "a calculated one from the Alexandria database"}, "ground_state": {"method": "r²SCAN", "program": "our DFT code", "energy_above_hull_meV_per_atom": 57, "magnetic_order": "none"}, "notes_on_the_results": {"notes": ["Within 1.5 eV of the Fermi level the density of states, per eV and atom and averaged over about 0.1 eV, is highest (0.39) at −1.45 eV. Within 1.5 eV of the Fermi level it is lowest (0.19) at +1.35 eV.", "The rest of the states lies in shells that aren't named, such as most elements' outer s, or in no orbital, as between the atoms. At the Fermi level it is so large that the named shells are a poor description. Most metals' empty p shells aren't projected on, so their neighbours' counts and shares take in part of that weight."]}, "run_times": {"this_property": ["Our DFT code, r²SCAN single point with density of states (14 atoms, 252 k-points, 1,452-point k-mesh for the density of states): 65 s on 16 vCPUs (Intel Xeon)."]}}